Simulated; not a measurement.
{"formula": "In3HfF9", "space_group": "Cc", "property": "band gap", "method": {"name": "HSE06, without phonons or spin–orbit coupling, but for the values that name the coupling", "program": "dft", "known_error": "In our tests on 31 oxides and halides of Zn, Cd, Ga, In, Ge, Sn or Sb, HSE06's gap was nearly always narrower than the measured one, by 0.55 eV on average."}, "notes": ["HSE06's band edges were sought on its k-mesh, at points where the ground state's bands lie at or near their edges, and where its own levels pointed to a narrower gap. So a place that symmetry doesn't fix is usually taken from those bands, and is only rough.", "The change that spin–orbit coupling makes to the gap is from HSE06 made self-consistent with it.", "Coordinates of k are in the reciprocal axes of the conventional cell."], "structure": {"cell": {"a": 14.493, "b": 6.651, "c": 10.814, "beta": 108.64}, "sites": [["In", "4a", 0, 0.0017, 0], ["In", "4a", 0.0205, 0.4122, 0.9563], ["In", "4a", 0.1367, 0.131, 0.3844], ["Hf", "4a", 0.3054, 0.3195, 0.1656], ["F", "4a", 0.0712, 0.0225, 0.7023], ["F", "4a", 0.0914, 0.4443, 0.3397], ["F", "4a", 0.1798, 0.4718, 0.1014], ["F", "4a", 0.2459, 0.1969, 0.2976], ["F", "4a", 0.2527, 0.1281, 0.0203], ["F", "4a", 0.3687, 0.49, 0.0627], ["F", "4a", 0.3745, 0.4899, 0.8113], ["F", "4a", 0.4107, 0.1217, 0.2461], ["F", "4a", 0.4668, 0.1856, 0.9983]], "relaxed_in": "r²SCAN", "starting_structure": "a calculated one from the Alexandria database"}, "values": {"band_gap_eV": 2.99, "gap_type": "indirect", "valence_top_at": "Γ", "conduction_bottom_at": "near k = (0, 0.33, 0)", "least_direct_gap_eV": 3.19, "least_direct_gap_at": "near k = (0, 0.18, 0)", "band_gap_with_spin_orbit_eV": 2.99, "least_direct_gap_with_spin_orbit_eV": 3.17}, "ground_state": {"method": "r²SCAN", "program": "dft", "energy_above_hull_meV_per_atom": 68, "band_gap_eV": 2.46, "band_gap_with_spin_orbit_eV": 2.45, "magnetic_order": "none"}, "run_times": {"this_property": ["HSE06 single point with band energies (26 atoms, 30 k-points, bands at 7 k-points): 54 s on 32 vCPUs (AMD EPYC).", "HSE06 single point with band energies (26 atoms, 15 k-points, bands at 2 k-points): 39 s on 16 vCPUs (AMD EPYC).", "HSE06+SOC single point with band energies (26 atoms, 15 k-points, bands at 2 k-points): 3.5 min on 32 vCPUs (AMD EPYC).", "Together these used 2.5 vCPU-hours."]}}